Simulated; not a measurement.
{"formula": "Li2CdUS4", "space_group": "P2/m", "property": "relaxed structure and formation energy", "method": {"name": "r²SCAN", "program": "dft", "known_error": "On compounds of Pa to Cm in our tests, with or without rVV10, it missed over 50 measured formation enthalpies by 0.07 to 0.08 eV per atom and 147 volumes by 2.2% on average. Its competing phases and elements may have used any of our builds. Put on one zero, their energies agreed within 0.13 meV per atom in nine of ten, but about one magnetic run in fifty ended in another state."}, "notes": ["A learned potential took the relaxation's first steps, and DFT finished it. No distortion of lower symmetry was looked for, except any that an order of spins or orbitals brings, so the crystal may be unstable against one.", "The hull is built from a list of measured and predicted phases of these elements, in the same method. Most of those were relaxed by a learned potential and then loosely by DFT, which in a few left the potential's cell as it was.", "In our tests the cohesive energies of Th to Cm missed by up to 1 eV per atom.", "A label such as Li1 counts that element's sites, in the structure's order.", "The formation energy is relative to bcc Li, hcp Cd, α-U and orthorhombic S₈.", "Our list of phases has no other structure of this formula, so none was compared.", "A partly filled 5f shell has several states in r²SCAN, and a calculation can end in one that is up to 0.1 eV per atom above the lowest, with another gap and another ranking of the magnetic orders.", "The moments on uranium are the spins alone, without the orbital moment, which opposes the spin and is usually as large or larger. The real moments on uranium, and their order, may be quite different, or they may vanish.", "Uranium has no stable isotope, so this crystal is radioactive.", "r²SCAN can choose the wrong magnetic order, or give one to a crystal that really has none."], "caution": "Some of these results are doubtful; see the notes after them.", "values": {"formation_energy_eV_per_atom": -1.442, "energy_above_hull_meV_per_atom": 31, "cohesive_energy_eV_per_atom": 4.13, "band_gap_eV": 0.45, "gap_is_direct": false, "least_direct_gap_eV": 0.65, "density_g_per_cm3": 5.1, "volume_Å3_per_atom": 20.04, "magnetic_order": "ferromagnetic", "kind_of_order_is_decided_in_this_method": false, "net_moment_μB_per_formula_unit": 2.0, "dimensions_of_bonding": 3, "is_polar": false, "nearest_neighbours_Å": {"Li–S": 2.61, "U–S": 2.67, "Cd–S": 2.72}, "neighbours": {"Li1": "6 S (2 at 2.70 and 4 at 2.73 Å) [LiS₆ octahedron]", "Li2": "6 S (2 at 2.61 and 4 at 2.75 Å) [LiS₆ octahedron]", "Cd": "6 S (4 at 2.72 and 2 at 2.75 Å) [CdS₆ octahedron]", "U": "6 S (2 at 2.67 and 4 at 2.74 Å) [US₆ octahedron]", "S1": "1 U at 2.67 Å, 3 Li (1 at 2.70 and 2 at 2.75 Å) and 2 Cd at 2.72 Å", "S2": "3 Li (1 at 2.61 and 2 at 2.73 Å), 2 U at 2.74 Å and 1 Cd at 2.75 Å"}, "shortest_distances_of_other_pairs_Å": {"Li–Cd": 3.8, "Li–U": 3.8, "Li–Li": 3.82, "Cd–U": 3.82, "Cd–Cd": 3.94, "U–U": 3.94}, "lowest_mixture_of_other_formulas": [{"formula": "Li2US3", "space_group": "C2/m", "share_of_atoms": 0.75, "formation_energy_eV_per_atom": -1.695, "structure_is_from": "the Materials Project"}, {"formula": "CdS", "space_group": "P6_3mc", "share_of_atoms": 0.25, "formation_energy_eV_per_atom": -0.81, "structure_is_from": "the Materials Project"}], "energy_above_that_mixture_meV_per_atom": 31}, "structure": {"cell": {"a": 6.556, "b": 3.935, "c": 6.587, "beta": 109.37}, "sites": [["Li", "1a", 0, 0, 0], ["Li", "1e", 0.5, 0.5, 0], ["Cd", "1f", 0, 0.5, 0.5], ["U", "1g", 0.5, 0, 0.5], ["S", "2m", 0.249, 0, 0.7461], ["S", "2n", 0.2562, 0.5, 0.2427]], "relaxed_in": "r²SCAN", "before_relaxation": {"source": "a calculated one from the Alexandria database", "space_group": "P2/m", "cell": {"a": 6.574, "b": 3.887, "c": 6.623, "beta": 109.68}, "sites": [["Li", "1a", 0, 0, 0], ["Li", "1e", 0.5, 0.5, 0], ["Cd", "1f", 0, 0.5, 0.5], ["U", "1g", 0.5, 0, 0.5], ["S", "2m", 0.2523, 0, 0.7479], ["S", "2n", 0.2579, 0.5, 0.2414]]}}, "notes_on_the_results": {"notes": ["Through its 6 S, Li1 shares edges with 6 Li, 4 Cd and 2 U, and corners with 6 U. Through its 6 S, Li2 shares edges with 6 Li, 2 Cd and 4 U, and corners with 6 Cd. Through its 6 S, Cd shares edges with 6 Li, 2 Cd and 4 U, and corners with 6 Li. Through its 6 S, U shares edges with 6 Li, 4 Cd and 2 U, and corners with 6 Li.", "The magnetic order is undecided, since the lowest states are too close to rank with confidence.", "The gap depends on the order: in r²SCAN and on the same k-points, another state, with opposed spins and no net moment, has a gap that is 0.12 eV wider.", "The magnetic order is in doubt, since the runs that ranked the orders may have filled the orbitals differently.", "The band gap is indirect, from the zone-boundary point k = (0.5, 0, 0) to the zone-boundary point k = (0.5, 0.5, 0). Both edges of the gap belong to the majority spin. The least direct gap within one spin lies at the zone-boundary point k = (0.5, 0, −0.5). r²SCAN puts the filled 5f levels of uranium too high and the empty ones too low, so the real gap may be much wider than r²SCAN's. Here k is in the reciprocal axes of the conventional cell.", "Its bands and formation energy have no values with spin–orbit coupling, since the further runs for that didn't find the crystal's gap again, even without the coupling. In r²SCAN their gaps are 0.36 eV with it and none without it, on their own k-mesh."]}, "run_times": {"relaxation_and_ground_state": ["The learned potential PET-OMat, first guess at the structure, which DFT may not use (8 atoms): 10 s on 4 vCPUs (AMD EPYC).", "r²SCAN single point, 13 runs: from 8 s (8 atoms, 80 k-points, light settings) to 32 s (8 atoms, 80 k-points, spin-polarised, light settings) on 4 vCPUs (Intel Xeon), summing to 4.0 min.", "r²SCAN single point, 3 runs (spin-polarised): from 17 s (8 atoms, 256 k-points) to 21 s (8 atoms, 240 k-points) on 16 vCPUs (Intel Xeon), summing to 58 s.", "r²SCAN relaxation, 3 runs (spin-polarised): from 69 s to 2.5 min (both of those: 16 atoms, 60 k-points, 4 steps) on 16 vCPUs (Intel Xeon), summing to 4.9 min.", "r²SCAN single point, 2 runs (16 atoms, 120 k-points, spin-polarised): 2.2 to 2.4 min each on 16 vCPUs (Intel Xeon).", "r²SCAN single point with band energies, 3 runs (8 atoms, 240 k-points, spin-polarised): from 19 s (bands at 64 k-points) to 22 s (bands at 240 k-points) on 16 vCPUs (Intel Xeon), summing to 62 s.", "r²SCAN single point with band energies (8 atoms, 80 k-points, bands at 17 k-points, spin-polarised): 30 s on 4 vCPUs (Intel Xeon).", "r²SCAN+SOC single point with band energies, 2 runs (8 atoms, 80 k-points): 20 s (bands at 17 k-points) and 20 s (with a search for the band edges over many further k-points) on 16 vCPUs (Intel Xeon).", "Together these used 3.6 vCPU-hours."]}}